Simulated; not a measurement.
{"formula": "CaCu3Cr2Sb2O12", "space_group": "Pn-3", "property": "magnetic ground state among collinear orders", "method": {"name": "r²SCAN+U (U = 1 eV on Cr)", "program": "dft", "known_error": "On oxides and halides with a U in our tests, it told rightly whether a magnet has a net moment or is an antiferromagnet in 158 of 184, missed measured ordered moments by 0.3 μB on average, and gave an order to 10 of 11 that really have none. Its competing phases and elements may have used any of our builds. Put on one zero, their energies agreed within 0.13 meV per atom in nine of ten, but about one magnetic run in fifty ended in another state."}, "notes": ["The moments are spins alone, and a site's is that within a sphere whose radius is about 0.4 of its atom's shortest bond.", "The values with spin–orbit coupling rest on a further run, with no atom moved and the spins started along c. All the others leave it out.", "r²SCAN binds monovalent Cu in oxides too weakly against divalent Cu and the metal, by about 0.1 eV for each Cu atom in our test against measurement. So it makes Cu₂O unstable against CuO and Cu, though the real one is stable."], "caution": "Some of these results are doubtful; see the notes after them.", "values": {"magnetic_order": "ferrimagnetic", "kind_of_order_is_decided_in_this_method": true, "net_moment_μB_per_formula_unit": 3.0, "magnetisation_T": 0.17, "site_moments_μB": {"Cu": -0.65, "Cr": 2.41, "O": -0.07}, "with_spin_orbit": {"sizes_of_spin_moments_μB": {"Cu": 0.65, "Cr": 2.4}, "net_spin_moment_μB_per_formula_unit": 3.0}, "without_it_on_the_same_k_points": {"sizes_of_spin_moments_μB": {"Cu": 0.65, "Cr": 2.41}, "net_spin_moment_μB_per_formula_unit": 3.0}, "list_of_orders": [{"order": "the ground state's order (spins opposed in all of the Cr–Cu pairs at 3.23 Å, none of the Cu–Cu pairs at 3.73 Å and all of the Cr–Cu pairs at 6.19 Å)", "energy_meV_per_magnetic_atom": -38}, {"order": "spins opposed in 3/4 of the Cr–Cu pairs at 3.23 Å, none of the Cu–Cu pairs at 3.73 Å and 3/4 of the Cr–Cu pairs at 6.19 Å", "energy_meV_per_magnetic_atom": -28}, {"order": "spins opposed in 3/4 of the Cr–Cu pairs at 3.23 Å, 1/6 of the Cu–Cu pairs at 3.73 Å and 7/12 of the Cr–Cu pairs at 6.19 Å", "energy_meV_per_magnetic_atom": -28}, {"order": "parallel spins", "energy_meV_per_magnetic_atom": 0}]}, "structure": {"origin_choice": 2, "cell": {"a": 7.458}, "sites": [["Ca", "2a", 0.25, 0.25, 0.25], ["Cu", "6d", 0.25, 0.75, 0.75], ["Cr", "4b", 0, 0, 0], ["Sb", "4c", 0.5, 0.5, 0.5], ["O", "24h", 0.0542, 0.5737, 0.7504]], "relaxed_in": "r²SCAN+U (U = 1 eV on Cr)", "starting_structure": "a calculated one from the Open Quantum Materials Database"}, "ground_state": {"method": "r²SCAN+U", "program": "dft", "energy_above_hull_meV_per_atom": 12}, "notes_on_the_results": {"notes": ["By their coarse meshes of k-points, the list's energies can be several meV off.", "Spins are opposed in all of the Cr–Cu pairs at 3.23 Å and in none of the Cu–Cu pairs at 3.73 Å.", "This is the lowest state found from 16 collinear starts. The list's distances and energies, per Cu or Cr atom, are from rougher runs with fewer k-points, on the structure relaxed from parallel spins. With the two compared states relaxed and with the full k-points, this state lies 39 meV per Cu or Cr atom below parallel spins. The list leaves out further states, from −24 up.", "The crystal has moments on Cu, which has no U, and in our tests on such compounds the gap in r²SCAN+U was typically a third of HSE06's."]}}